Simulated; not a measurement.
{"formula": "Bi2MgMnO6", "space_group": "P2_1/c", "property": "refractive index and optical absorption", "method": {"name": "r²SCAN+U by independent particles, moved to HSE06's gap, without excitons, local fields, phonons or spin–orbit coupling", "program": "dft", "known_error": "We have no test on magnets, and in our tests on 54 other crystals with direct gaps over 1.2 eV, it missed the refractive index measured below the gap by 3% on average."}, "notes": ["In a magnet one shift for all transitions is crude, and those within an ion's own shell, which colour many such crystals, are missing. If p, d or f levels of Bi form a band edge, spin–orbit coupling mixes them, which can brighten a weak or forbidden transition, though not one that parity forbids.", "Spin–orbit coupling, which is left out, narrows the band gap by an estimated 0.10 eV, and may move the onsets by as much.", "The onsets share the error of HSE06's gap. In our tests on 44 magnetic insulators of 3d metals, HSE06 missed the measured gap, mostly an edge of absorption, by 0.7 eV on average, and was usually too wide.", "The remaining notes are on the crystal's structure and ground state.", "In our tests on oxides, the gap in r²SCAN with a U missed measured ones by 0.5 eV on average, and was about as often too wide as too narrow.", "r²SCAN+U can choose the wrong magnetic order, or give one to a crystal that really has none."], "values": {"refractive_index_at_long_wavelengths": 2.56, "electronic_permittivity": 6.55, "refractive_index_at_589_nm": 2.72, "refractive_index_at_589_nm_by_polarisation": {"along b": 2.68, "nearly perpendicular to the ab plane": 2.71, "at 5° from a": 2.77}, "birefringence_at_long_wavelengths": 0.071, "birefringence_at_589_nm": 0.091, "abbe_number": null, "onset_of_direct_absorption_at_1_per_μm_eV": 2.77, "onset_above_band_gap_eV": 0.35, "onset_of_direct_absorption_at_10_per_μm_eV": 3.58, "direct_absorption_at_589_nm_per_μm": 0, "efficiency_of_an_ideal_solar_cell_0.5_μm_thick_by_direct_absorption_percent": 6.5}, "structure": {"cell": {"a": 5.365, "b": 5.633, "c": 9.407, "beta": 124.82}, "sites": [["Bi", "4e", 0.2332, 0.0549, 0.7406], ["Mg", "2a", 0, 0, 0], ["Mn", "2d", 0.5, 0, 0.5], ["O", "4e", 0.1726, 0.1884, 0.4667], ["O", "4e", 0.2567, 0.7225, 0.4515], ["O", "4e", 0.3444, 0.0298, 0.2605]], "relaxed_in": "r²SCAN+U (U = 1.7 eV on Mn)", "starting_structure": "a calculated one from the Alexandria database"}, "ground_state": {"method": "r²SCAN+U", "program": "dft", "energy_above_hull_meV_per_atom": 18, "magnetic_order": "antiferromagnetic"}, "notes_on_the_results": {"notes": ["Every transition is moved up by 0.80 eV, which makes the least direct gap 2.74 eV, as in HSE06. The band gap in HSE06 is 2.42 eV, and without phonons nothing is absorbed between the two.", "The transition across r²SCAN+U's least direct gap, at Γ, is weak: its Kane energy 2|p|²/m is 0.63 eV, as a mean over polarisations. The first transition at that point whose mean Kane energy is 1 eV or more lies 1.30 eV higher.", "The polarisations' onsets lie close together: their spread, from where one reaches 1 per μm to where all do, is 0.06 eV.", "Up to 10 eV, the mean ε₂, smoothed by 0.1 eV, has peaks of 6.9 at 4.5 eV, 9.3 at 5.2 eV and 9.6 at 6.7 eV.", "The mean index rises by 0.1578 from 656 to 486 nm, for an Abbe number of 10.9, which doesn't count, since the crystal absorbs at or near those wavelengths.", "Sunlight (AM1.5G) offers 7.2 mA/cm² above the band gap of 2.42 eV, of which a film 500 nm thick on a mirror, with no reflection at its front, absorbs 3.3 by direct transitions. With only the radiative loss of a perfect absorber with that gap, a film's efficiency would be 6.5%. With so indirect a gap a real film also absorbs with a phonon's help, as silicon does, and could be far more efficient."]}, "run_times": {"this_property": ["HSE06 single point with band energies (20 atoms, 36 k-points, bands at 7 k-points, spin-polarised): 50 s on 16 vCPUs (AMD EPYC).", "r²SCAN+U single point with independent-particle optics (20 atoms, 168 k-points, 84-point k-mesh for the optics, 155 bands, k·p interpolation between the k-points, spin-polarised): 75 s on 16 vCPUs (AMD EPYC).", "r²SCAN+U single point with independent-particle optics (20 atoms, 168 k-points, 1 k-point for the optics, 38 empty bands, spin-polarised): 57 s on 16 vCPUs (AMD EPYC).", "Together these used 49 vCPU-minutes."]}}